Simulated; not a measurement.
{"formula": "Mg4CoO5", "space_group": "P-1", "property": "Bader charges", "method": {"name": "r²SCAN+U (U = 2.3 eV on Co), with Bader's analysis of the density", "program": "our DFT code", "known_error": "In our tests on over 100 crystals, our DFT code's and VASP's mean charges of an element differed by 0.01 e in the median, and by about 0.3 e at most, in perchlorates, where our DFT code's match a calculation with all the electrons."}, "notes": ["Sites are numbered by element in the order of the structure's list, and are given only where an element's atoms differ by 0.05 e or more.", "A Bader charge is not an oxidation state: in a salt it's usually smaller, and in an alloy it also counts how the atoms share the space.", "Our own script averages the atoms' charges, and gives any maximum of the density on a bond between two like atoms of a non-metal or metalloid to those atoms.", "The remaining notes are on the crystal's structure and ground state.", "In our tests on oxides, the gap in r²SCAN with a U missed measured ones by 0.5 eV on average, and was about as often too wide as too narrow.", "r²SCAN+U can choose the wrong magnetic order, or give one to a crystal that really has none."], "structure": {"cell": {"a": 5.16, "b": 5.165, "c": 7.892, "alpha": 109.11, "beta": 102.65, "gamma": 99.5}, "sites": [["Mg", "1a", 0, 0, 0], ["Mg", "1f", 0.5, 0, 0.5], ["Mg", "2i", 0.1019, 0.2017, 0.6999], ["Mg", "2i", 0.2, 0.4002, 0.4], ["Mg", "2i", 0.3011, 0.6039, 0.1001], ["Co", "2i", 0.4, 0.7997, 0.8], ["O", "2i", 0.0457, 0.5986, 0.8507], ["O", "2i", 0.147, 0.799, 0.5468], ["O", "2i", 0.2454, 0.9982, 0.2502], ["O", "2i", 0.3474, 0.205, 0.9489], ["O", "2i", 0.4505, 0.3942, 0.6477]], "relaxed_in": "r²SCAN+U (U = 2.3 eV on Co)", "starting_structure": "a calculated one from the Open Quantum Materials Database"}, "values": {"mean_charges_e": {"Mg": 1.75, "Co": 1.32, "O": -1.66}, "charges_of_unlike_sites_e": {"O1": -1.67, "O2": -1.67, "O3": -1.67, "O4": -1.61, "O5": -1.67}, "mean_basin_volumes_Å3": {"Mg": 4.5, "Co": 8.9, "O": 13.4}}, "ground_state": {"method": "r²SCAN+U", "program": "our DFT code", "energy_above_hull_meV_per_atom": 2, "magnetic_order": "antiferromagnetic"}, "run_times": {"this_property": ["Our DFT code, r²SCAN+U single point with Bader charges (40 atoms, 120 k-points, spin-polarised): 88 s on 16 vCPUs (AMD EPYC)."]}}